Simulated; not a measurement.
{"formula": "SrHfS3", "space_group": "Pnma", "property": "point defect", "of": {"defect": "S vacancy", "site": ["S", "4c", 0.4823, 0.25, 0.5941]}, "method": {"name": "HSE06 supercell at one k-point, with the atoms held where r²SCAN left them after a search in PBEsol, and corrected for its size", "program": "VASP 6.6.1, with our DFT code for the band gap and the permittivities, and pydefect 0.10.1 for the correction", "known_error": "Seven anion vacancies' levels were 0.5 eV from measured ones on average."}, "notes": ["A shallow level's depth isn't the hybrid's own, since the model takes its mass and permittivity from the study in r²SCAN.", "The remaining notes are on the crystal's structure and ground state.", "The gap in r²SCAN is typically 20 to 30% too narrow, by our tests.", "With spin–orbit coupling a gap in r²SCAN is usually too narrow, so it needn't be nearer the real one than the gap without."], "caution": "Some of these results are doubtful; see the notes after them.", "structure": {"cell": {"a": 7.088, "b": 9.746, "c": 6.741}, "sites": [["Sr", "4c", 0.0768, 0.25, 0.4768], ["Hf", "4a", 0, 0, 0], ["S", "4c", 0.4823, 0.25, 0.5941], ["S", "8d", 0.1981, 0.548, 0.694]], "relaxed_in": "r²SCAN", "starting_structure": "a calculated one from the Materials Project"}, "values": {"host_band_gap_eV": 2.32, "stable_charges": [2, 1, 0], "further_charges_may_be_stable": true, "transition_levels": [{"charges": "+2/+1", "above_valence_band_eV": 2.31, "below_conduction_band_eV": 0.02, "kind": "shallow donor"}, {"charges": "+1/0", "above_valence_band_eV": 2.32, "below_conduction_band_eV": 0.0, "kind": "shallow donor"}]}, "ground_state": {"method": "r²SCAN", "program": "our DFT code", "energy_above_hull_meV_per_atom": 7, "magnetic_order": "none"}, "notes_on_the_results": {"notes": ["Charges from +2 to 0 were calculated, in a supercell of 60 atoms whose images lie 9.8 Å apart. There, at one mean-value k-point, away from Γ, VASP relaxed six defect structures with PBEsol, and then, with r²SCAN, the best at each charge that the defect held. A relaxation stops, often at its first step in the second functional, once it is predicted to gain under 4 meV more in the first or 8 meV in the second, and that gain is counted. One that runs out of steps may have up to 50 meV left. The size correction (after Kumagai and Oba) uses a static permittivity of 36 to 40 by axis. Of two sites it is on the one that is lowest at a charge of +2, by 0.27 eV in PBEsol. Its other charges were started only there, and on another site its levels may differ.", "VASP then ran HSE06 on two of the defect's structures and on the perfect cell, with the atoms held. Those are the states that were stable in r²SCAN or might become so, and the hybrid hasn't tested any other charge. The valence-band top is the perfect cell's highest level, moved by r²SCAN's step from its k-point to the true top, and the gap of 2.3 eV is HSE06's by our DFT code. These values leave out spin–orbit coupling, which narrows the ground state's gap by 0.11 eV.", "As the Fermi level rises through the gap, the defect's charge goes from +2 to +1, then 0. (+2/+1) is shallow: no deeper state of its electron was found, and a hydrogen-like model with a calculated band mass of 0.45 free-electron masses binds it by roughly 0.017 eV. (+1/0) is shallow: no deeper state of its electron was found, and a hydrogen-like model with a calculated band mass of 0.45 free-electron masses binds it by under 0.01 eV. No negative state was found to be stable in the gap.", "Counting from the valence-band top, the study from r²SCAN's energies, in the same gap, has (+2/+1) shallow, about 0.017 eV from the conduction-band bottom by a hydrogen-like model; (+1/0) shallow, under 0.01 eV from the conduction-band bottom by a hydrogen-like model.", "At a charge of +2, its 2 nearest Hf (at first 2.52 Å away) move about 0.3 Å outwards, and its 2 nearest Sr (at first 2.97 Å away) move about 0.1 Å outwards.", "In HSE06 some of the charge is in a band at a charge of +1, so that state is left out.", "No run was made at a negative charge, since the search stops where PBEsol shows no level of the defect's own for more electrons, so such a state isn't ruled out.", "These further numbers aren't settled. A state at a charge of +1 isn't counted, since some of the charge is in a band. If it is counted, then by HSE06's own states, at +2 and +1, (+2/+1) lies 0.22 eV inside the conduction band. The energy of so spread an electron depends on the cell. At its one k-point, the perfect crystal's lowest empty level lies 0.42 eV above the conduction-band bottom, and the electron gains up to 0.09 eV by exchange with itself.", "The remaining notes are on the crystal's structure and ground state.", "The crystal lies 7 meV per atom above another structure of this formula, one from OQMD in space group Pnma too but with its atoms arranged differently."]}, "run_times": {"this_property": ["Our DFT code, r²SCAN single point (20 atoms, 24 k-points): 33 s on 4 vCPUs (AMD EPYC).", "Our DFT code, HSE06 single point with band energies (20 atoms, 24 k-points, bands at 5 k-points): 4.3 min on 16 vCPUs (AMD EPYC).", "Our DFT code, r²SCAN single point with band energies (20 atoms, 54 k-points, bands at 4 k-points): 37 s on 4 vCPUs (AMD EPYC).", "Our DFT code, r²SCAN DFPT Γ-point phonons, permittivity and Born charges with their ground state (20 atoms, 36 k-points, further k-points of its own for the field's response): 3.1 min on 16 vCPUs (AMD EPYC).", "pydefect, finite-size charge corrections, 7 runs: 2 s each on 4 vCPUs, summing to 14 s.", "Its runs, timed or not, include those on the perfect crystal, and the semilocal search for the defect's structures."]}}